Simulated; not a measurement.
{"formula": "CrSnO(BO3)", "space_group": "Pnma", "property": "Mössbauer parameters", "of": {"nucleus": "119Sn"}, "method": {"name": "r²SCAN", "program": "dft", "known_error": "In our tests its isomer shifts missed 27 measured ones by 0.12 mm/s on average, and its splittings were typically a quarter off, and too large for tin(II)."}, "notes": ["Those differ slightly, which adds to the error of any difference between the runs, and can by itself fail a check.", "The parameters are for atoms at rest. Velocities are for the γ ray of 23.87 keV. They are calculated without the U, on the structure and in the magnetic order that r²SCAN+U gave. The splitting has the sign of eQVzz, for the excited level's tabulated quadrupole moment Q of −132 mb (Stone, IAEA, INDC(NDS)-0833, 2021).", "The hyperfine field rests on the calculated magnetic order, leaves out its orbital and dipolar parts, and isn't given as a value. At Sb in Pd₂MnSb it was 15% too large (Phys. Rev. C 13, OSTI 7362589).", "The isomer shift is against CaSnO₃ or SnO₂, from the density at the nucleus by a straight line that is fitted to the measured shifts of 27 sites. How well it ranks similar crystals hasn't been tested.", "Spin–orbit coupling is left out, which can move the gradients at and beside Sn. In our tests it moved some heavy elements' by next to nothing, and Bi's in Bi₂Se₃ by over half.", "The gradients are those of the magnetic state, whose order, uneven filling of the orbitals or slight distortion can give a site a gradient or an asymmetry that the structure's symmetry forbids.", "The remaining notes are on the crystal's structure and ground state.", "In our tests on oxides, the gap in r²SCAN with a U missed measured ones by 0.5 eV on average, and was about as often too wide as too narrow.", "r²SCAN+U can choose the wrong magnetic order, or give one to a crystal that really has none."], "values": {"sites": {"Sn": {"isomer_shift_mm_per_s": 3.04, "quadrupole_splitting_mm_per_s": 1.54, "Vzz_1e21_V_per_m2": -18.2, "asymmetry": 0.32, "Vzz_axis": "at 52° to its shortest bond (to O)", "contact_hyperfine_field_T": null}}}, "structure": {"cell": {"a": 7.255, "b": 5.869, "c": 7.888}, "sites": [["Cr", "4a", 0, 0, 0], ["Sn", "4c", 0.092, 0.25, 0.3607], ["B", "4c", 0.2792, 0.25, 0.7705], ["O", "4c", 0.1642, 0.25, 0.9091], ["O", "4c", 0.3978, 0.25, 0.3676], ["O", "8d", 0.162, 0.5469, 0.2012]], "relaxed_in": "r²SCAN+U (U = 1 eV on Cr)", "starting_structure": "a guess, made by putting other elements into another crystal's structure, and relaxing or resizing it with learned potentials"}, "ground_state": {"method": "r²SCAN+U", "program": "dft", "energy_above_hull_meV_per_atom": 0, "magnetic_order": "antiferromagnetic"}, "notes_on_the_results": {"notes": ["At Sn the calculation gives a contact hyperfine field of zero.", "By Löwdin's projections, Sn's valence shell holds 1.66 s and 1.41 p electrons, of which the p orbital along the axis of Vzz holds 0.65 electrons, and the two across it 0.38 each on average. These counts move charge from anions to cations, so they compare only between sites with like neighbours, and to about 0.03 electron. In our tests such counts followed large changes of a gradient, but not always those of about 10%. In a few test crystals an s electron was worth about +3.6 mm/s of shift, and a p electron −0.4."]}, "run_times": {"this_property": ["r²SCAN single point, 2 runs (28 atoms, spin-polarised): 14 s (36 k-points) and 26 s (120 k-points) on 16 vCPUs (AMD EPYC).", "r²SCAN single point with electric field gradients (28 atoms, 120 k-points, spin-polarised): 37 s on 16 vCPUs (AMD EPYC).", "r²SCAN single point (28 atoms, 120 k-points, spin-polarised): 65 s on 16 vCPUs (AMD EPYC).", "Together these used 38 vCPU-minutes."]}}